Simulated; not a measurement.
{"formula": "TlI", "space_group": "Pm-3m", "property": "optical phonons", "units": {"highest phonon at Γ without LO–TO splitting": "cm⁻¹", "TO phonon at Γ": "cm⁻¹"}, "notes": ["The starting structure is a calculated one from the Materials Project, with 2 atoms in the primitive cell.", "A method without structure_from relaxed the crystal itself. Its time sums all of its runs on this crystal, with any search of magnetic orders. A method with structure_from starts from that ground state, whose runs its time leaves out, and so does one with relaxed_again_from, which then relaxes the crystal by its own method. Runs on elements and free atoms, which many crystals share, are mostly left out too. Machines differ, so like runs' times can differ severalfold. K-points are counted before symmetry."], "caution": "Some of these results are doubtful; see the notes after them.", "calculated": {"learned potentials": [{"method": "PET-MAD, harmonic, on a structure that the potential relaxed and DFT didn't", "program": "the learned potential PET-MAD", "relaxed_again_from": "r²SCAN+rVV10", "calculation": "harmonic phonons in a learned potential", "values": {"highest phonon at Γ without LO–TO splitting": 25.1, "TO phonon at Γ": 25.1}, "vCPU_hours": 0.021, "longest_run": "phonopy, phonon spectrum and thermal properties from given force constants (2 atoms): 1 s on 4 vCPUs (Intel Xeon)"}, {"method": "PET-OMAD, harmonic, on a structure that the potential relaxed and DFT didn't", "program": "the learned potential PET-OMAD", "relaxed_again_from": "r²SCAN+rVV10", "calculation": "harmonic phonons in a learned potential", "values": {"highest phonon at Γ without LO–TO splitting": 30.0, "TO phonon at Γ": 30.0}, "vCPU_hours": 0.019, "longest_run": "phonopy, phonon spectrum and thermal properties from given force constants (2 atoms): 1 s on 4 vCPUs (Intel Xeon)"}, {"method": "PET-OMat, harmonic, on a structure that the potential relaxed and DFT didn't", "program": "the learned potential PET-OMat", "relaxed_again_from": "r²SCAN+rVV10", "calculation": "harmonic phonons in a learned potential", "qualified_as": {"highest phonon at Γ without LO–TO splitting": "too near zero to be told from an imaginary frequency", "TO phonon at Γ": "too near zero to be told from an imaginary frequency"}, "caution": "Some of these results are doubtful; see the notes after them.", "values": {"highest phonon at Γ without LO–TO splitting": 5.07, "TO phonon at Γ": 5.07}, "vCPU_hours": 0.018, "longest_run": "phonopy, phonon spectrum and thermal properties from given force constants (2 atoms): 1 s on 4 vCPUs (Intel Xeon)", "notes_on_the_results": {"notes": ["Stability: there are imaginary modes at 1 of the 14 wavevectors that were calculated.", "With every imaginary mode, which is 1.1% of all, taken as a real one of the same size, the sums over the zone give a mean frequency of 34 cm⁻¹, a zero-point energy of 6.3 meV per atom, and at 298 K an entropy of 74.9 and a heat capacity of 24.9 J/(K·mol of atoms)."]}}], "the local density approximation": [{"method": "LDA", "program": "our DFT code", "structure_from": "LDA", "calculation": "lattice dynamics at Γ", "values": {"highest phonon at Γ without LO–TO splitting": 36.7, "TO phonon at Γ": 36.7}, "vCPU_hours": 0.014, "longest_run": "Our DFT code, LDA DFPT Γ-point phonons with their ground state (2 atoms, 256 k-points): 13 s on 4 vCPUs (Intel Xeon)"}], "GGAs": [{"method": "AM05", "program": "VASP 6.6.1", "structure_from": "AM05", "calculation": "lattice dynamics at Γ", "qualified_as": {"highest phonon at Γ without LO–TO splitting": "too near zero to be told from an imaginary frequency", "TO phonon at Γ": "too near zero to be told from an imaginary frequency"}, "caution": "Some of these results are doubtful; see the notes after them.", "values": {"highest phonon at Γ without LO–TO splitting": 16.9, "TO phonon at Γ": 16.9}}, {"method": "BLYP", "program": "our DFT code", "structure_from": "BLYP", "calculation": "lattice dynamics at Γ", "qualified_as": {"highest phonon at Γ without LO–TO splitting": "negative for an imaginary frequency, so the structure is unstable in this method", "TO phonon at Γ": "negative for an imaginary frequency, so the structure is unstable in this method"}, "notes": ["An imaginary frequency means that in BLYP the crystal would distort along that vibration."], "values": {"highest phonon at Γ without LO–TO splitting": -25.8, "TO phonon at Γ": -25.8}, "vCPU_hours": 0.016, "longest_run": "Our DFT code, BLYP DFPT Γ-point phonons with their ground state (2 atoms, 256 k-points): 14 s on 4 vCPUs (Intel Xeon)"}, {"method": "PBE", "program": "our DFT code", "structure_from": "PBE", "calculation": "lattice dynamics at Γ", "qualified_as": {"highest phonon at Γ without LO–TO splitting": "too near zero to be told from an imaginary frequency", "TO phonon at Γ": "too near zero to be told from an imaginary frequency"}, "caution": "Some of these results are doubtful; see the notes after them.", "values": {"highest phonon at Γ without LO–TO splitting": 12.4, "TO phonon at Γ": 12.4}, "vCPU_hours": 0.0033, "longest_run": "Our DFT code, PBE DFPT Γ-point phonons with their ground state (2 atoms, 256 k-points): 3 s on 4 vCPUs (AMD EPYC)"}, {"method": "PBEsol", "program": "our DFT code", "structure_from": "PBEsol", "calculation": "lattice dynamics at Γ", "values": {"highest phonon at Γ without LO–TO splitting": 31.5, "TO phonon at Γ": 31.5}, "vCPU_hours": 0.0067, "longest_run": "Our DFT code, PBEsol DFPT Γ-point phonons with their ground state (2 atoms, 256 k-points): 6 s on 4 vCPUs (Intel Xeon)"}, {"method": "revPBE", "program": "our DFT code", "structure_from": "revPBE", "calculation": "lattice dynamics at Γ", "qualified_as": {"highest phonon at Γ without LO–TO splitting": "negative for an imaginary frequency, so the structure is unstable in this method", "TO phonon at Γ": "negative for an imaginary frequency, so the structure is unstable in this method"}, "notes": ["An imaginary frequency means that in revPBE the crystal would distort along that vibration."], "values": {"highest phonon at Γ without LO–TO splitting": -21.3, "TO phonon at Γ": -21.3}, "vCPU_hours": 0.0078, "longest_run": "Our DFT code, revPBE DFPT Γ-point phonons with their ground state (2 atoms, 256 k-points): 7 s on 4 vCPUs (Intel Xeon)"}, {"method": "RPBE", "program": "our DFT code", "structure_from": "RPBE", "calculation": "lattice dynamics at Γ", "qualified_as": {"highest phonon at Γ without LO–TO splitting": "negative for an imaginary frequency, so the structure is unstable in this method", "TO phonon at Γ": "negative for an imaginary frequency, so the structure is unstable in this method"}, "notes": ["An imaginary frequency means that in RPBE the crystal would distort along that vibration."], "values": {"highest phonon at Γ without LO–TO splitting": -25.4, "TO phonon at Γ": -25.4}, "vCPU_hours": 0.018, "longest_run": "Our DFT code, RPBE DFPT Γ-point phonons with their ground state (2 atoms, 256 k-points): 16 s on 4 vCPUs (Intel Xeon)"}], "GGAs with dispersion forces": [{"method": "BEEF-vdW", "program": "VASP 6.6.1", "structure_from": "BEEF-vdW", "calculation": "lattice dynamics at Γ", "qualified_as": {"highest phonon at Γ without LO–TO splitting": "too near zero to be told from an imaginary frequency", "TO phonon at Γ": "too near zero to be told from an imaginary frequency"}, "values": {"highest phonon at Γ without LO–TO splitting": 19.8, "TO phonon at Γ": 19.8}}, {"method": "optB86b-vdW", "program": "VASP 6.6.1", "structure_from": "optB86b-vdW", "calculation": "lattice dynamics at Γ", "values": {"highest phonon at Γ without LO–TO splitting": 35.2, "TO phonon at Γ": 35.2}}, {"method": "optB88-vdW", "program": "VASP 6.6.1", "structure_from": "optB88-vdW", "calculation": "lattice dynamics at Γ", "values": {"highest phonon at Γ without LO–TO splitting": 32.9, "TO phonon at Γ": 32.9}}, {"method": "PBE+D3", "program": "our DFT code", "structure_from": "PBE+D3", "calculation": "lattice dynamics at Γ", "values": {"highest phonon at Γ without LO–TO splitting": 32.8, "TO phonon at Γ": 32.8}, "vCPU_hours": 0.0067, "longest_run": "Our DFT code, PBE+D3 DFPT Γ-point phonons with their ground state (2 atoms, 256 k-points): 6 s on 4 vCPUs (AMD EPYC)"}, {"method": "rev-vdW-DF2", "program": "VASP 6.6.1", "structure_from": "rev-vdW-DF2", "calculation": "lattice dynamics at Γ", "values": {"highest phonon at Γ without LO–TO splitting": 33.5, "TO phonon at Γ": 33.5}}, {"method": "revPBE+D3", "program": "our DFT code", "structure_from": "revPBE+D3", "calculation": "lattice dynamics at Γ", "qualified_as": {"highest phonon at Γ without LO–TO splitting": "too near zero to be told from an imaginary frequency", "TO phonon at Γ": "too near zero to be told from an imaginary frequency"}, "caution": "Some of these results are doubtful; see the notes after them.", "values": {"highest phonon at Γ without LO–TO splitting": 3.58, "TO phonon at Γ": 3.58}, "vCPU_hours": 0.0067, "longest_run": "Our DFT code, revPBE+D3 DFPT Γ-point phonons with their ground state (2 atoms, 256 k-points): 6 s on 4 vCPUs (Intel Xeon)", "notes_on_the_results": {"notes": ["D3's coefficients change steeply with this crystal's size, which may have given it a false cell, energy, modulus or magnetic order."]}}, {"method": "rVV10", "program": "VASP 6.6.1", "structure_from": "rVV10", "calculation": "lattice dynamics at Γ", "values": {"highest phonon at Γ without LO–TO splitting": 35.9, "TO phonon at Γ": 35.9}}, {"method": "vdW-DF-cx", "program": "VASP 6.6.1", "structure_from": "vdW-DF-cx", "calculation": "lattice dynamics at Γ", "values": {"highest phonon at Γ without LO–TO splitting": 38.3, "TO phonon at Γ": 38.3}}, {"method": "vdW-DF2", "program": "VASP 6.6.1", "structure_from": "vdW-DF2", "calculation": "lattice dynamics at Γ", "values": {"highest phonon at Γ without LO–TO splitting": 23.5, "TO phonon at Γ": 23.5}}, {"method": "vdW-DF3-opt2", "program": "VASP 6.6.1", "structure_from": "vdW-DF3-opt2", "calculation": "lattice dynamics at Γ", "values": {"highest phonon at Γ without LO–TO splitting": 35.3, "TO phonon at Γ": 35.3}}], "meta-GGAs": [{"method": "LAK", "program": "VASP 6.6.1", "structure_from": "LAK", "calculation": "lattice dynamics at Γ", "values": {"highest phonon at Γ without LO–TO splitting": 21.9, "TO phonon at Γ": 21.9}}, {"method": "MS2", "program": "VASP 6.6.1", "structure_from": "MS2", "calculation": "lattice dynamics at Γ", "values": {"highest phonon at Γ without LO–TO splitting": 28.9, "TO phonon at Γ": 28.9}}, {"method": "OFR2", "program": "VASP 6.6.1", "structure_from": "OFR2", "calculation": "lattice dynamics at Γ", "values": {"highest phonon at Γ without LO–TO splitting": 29.5, "TO phonon at Γ": 29.5}}, {"method": "revTPSS", "program": "VASP 6.6.1", "structure_from": "revTPSS", "calculation": "lattice dynamics at Γ", "values": {"highest phonon at Γ without LO–TO splitting": 36.1, "TO phonon at Γ": 36.1}}, {"method": "r²SCAN", "program": "our DFT code", "structure_from": "r²SCAN", "calculation": "lattice dynamics at Γ", "values": {"highest phonon at Γ without LO–TO splitting": 24.5, "TO phonon at Γ": 24.5}, "vCPU_hours": 0.013, "longest_run": "Our DFT code, r²SCAN DFPT Γ-point phonons with their ground state (2 atoms, 256 k-points): 12 s on 4 vCPUs (Intel Xeon)"}, {"method": "r²SCAN+D3", "program": "our DFT code", "structure_from": "r²SCAN+D3", "calculation": "lattice dynamics at Γ", "values": {"highest phonon at Γ without LO–TO splitting": 31.3, "TO phonon at Γ": 31.3}, "vCPU_hours": 0.038, "longest_run": "Our DFT code, r²SCAN+D3 DFPT Γ-point phonons with their ground state (2 atoms, 256 k-points): 34 s on 4 vCPUs (Intel Xeon)"}, {"method": "r²SCAN+D4", "program": "our DFT code", "structure_from": "r²SCAN+D4", "calculation": "lattice dynamics at Γ", "values": {"highest phonon at Γ without LO–TO splitting": 24.6, "TO phonon at Γ": 24.6}, "vCPU_hours": 0.021, "longest_run": "Our DFT code, r²SCAN+D4 finite-difference Γ-point phonons with their ground state (2 atoms, 256 k-points): 19 s on 4 vCPUs (Intel Xeon)"}, {"method": "r²SCAN+rVV10", "program": "our DFT code", "structure_from": "r²SCAN+rVV10", "calculation": "lattice dynamics at Γ", "values": {"highest phonon at Γ without LO–TO splitting": 35.1, "TO phonon at Γ": 35.1}, "vCPU_hours": 0.034, "longest_run": "Our DFT code, r²SCAN+rVV10 finite-difference Γ-point phonons with their ground state (2 atoms, 256 k-points): 31 s on 4 vCPUs (Intel Xeon)"}, {"method": "r²SCAN-L", "program": "VASP 6.6.1", "structure_from": "r²SCAN-L", "calculation": "lattice dynamics at Γ", "values": {"highest phonon at Γ without LO–TO splitting": 26.2, "TO phonon at Γ": 26.2}}], "hybrid functionals": [{"method": "B3LYP", "program": "our DFT code", "structure_from": "B3LYP", "calculation": "lattice dynamics at Γ", "qualified_as": {"highest phonon at Γ without LO–TO splitting": "negative for an imaginary frequency, so the structure is unstable in this method", "TO phonon at Γ": "negative for an imaginary frequency, so the structure is unstable in this method"}, "notes": ["An imaginary frequency means that in B3LYP the crystal would distort along that vibration."], "values": {"highest phonon at Γ without LO–TO splitting": -20.9, "TO phonon at Γ": -20.9}, "vCPU_hours": 0.58, "longest_run": "Our DFT code, B3LYP DFPT Γ-point phonons with their ground state (2 atoms, 256 k-points): 2.2 min on 16 vCPUs (Intel Xeon)"}, {"method": "HSE06", "program": "our DFT code", "structure_from": "HSE06", "calculation": "lattice dynamics at Γ", "qualified_as": {"highest phonon at Γ without LO–TO splitting": "too near zero to be told from an imaginary frequency", "TO phonon at Γ": "too near zero to be told from an imaginary frequency"}, "caution": "Some of these results are doubtful; see the notes after them.", "values": {"highest phonon at Γ without LO–TO splitting": 16.9, "TO phonon at Γ": 16.9}, "vCPU_hours": 0.5, "longest_run": "Our DFT code, HSE06 DFPT Γ-point phonons with their ground state (2 atoms, 256 k-points): 1.9 min on 16 vCPUs (Intel Xeon)"}, {"method": "HSE06+D3", "program": "our DFT code", "structure_from": "HSE06+D3", "calculation": "lattice dynamics at Γ", "values": {"highest phonon at Γ without LO–TO splitting": 38.9, "TO phonon at Γ": 38.9}, "vCPU_hours": 0.17, "longest_run": "Our DFT code, HSE06+D3 DFPT Γ-point phonons with their ground state (2 atoms, 256 k-points): 38 s on 16 vCPUs (AMD EPYC)"}, {"method": "HSEsol", "program": "our DFT code", "structure_from": "HSEsol", "calculation": "lattice dynamics at Γ", "values": {"highest phonon at Γ without LO–TO splitting": 30.2, "TO phonon at Γ": 30.1}, "vCPU_hours": 0.62, "longest_run": "Our DFT code, HSEsol DFPT Γ-point phonons with their ground state (2 atoms, 256 k-points): 2.3 min on 16 vCPUs (Intel Xeon)"}, {"method": "PBE0", "program": "our DFT code", "structure_from": "PBE0", "calculation": "lattice dynamics at Γ", "qualified_as": {"highest phonon at Γ without LO–TO splitting": "too near zero to be told from an imaginary frequency", "TO phonon at Γ": "too near zero to be told from an imaginary frequency"}, "caution": "Some of these results are doubtful; see the notes after them.", "values": {"highest phonon at Γ without LO–TO splitting": 19.5, "TO phonon at Γ": 19.5}, "vCPU_hours": 0.24, "longest_run": "Our DFT code, PBE0 DFPT Γ-point phonons with their ground state (2 atoms, 256 k-points): 55 s on 16 vCPUs (Intel Xeon)"}, {"method": "r²SCAN0", "program": "our DFT code", "structure_from": "r²SCAN0", "calculation": "lattice dynamics at Γ", "values": {"highest phonon at Γ without LO–TO splitting": 24.4, "TO phonon at Γ": 24.4}, "vCPU_hours": 0.23, "longest_run": "Our DFT code, r²SCAN0 DFPT Γ-point phonons with their ground state (2 atoms, 256 k-points): 52 s on 16 vCPUs (Intel Xeon)"}, {"method": "r²SCANh", "program": "our DFT code", "structure_from": "r²SCANh", "calculation": "lattice dynamics at Γ", "values": {"highest phonon at Γ without LO–TO splitting": 24.6, "TO phonon at Γ": 24.6}, "vCPU_hours": 0.25, "longest_run": "Our DFT code, r²SCANh DFPT Γ-point phonons with their ground state (2 atoms, 256 k-points): 57 s on 16 vCPUs (AMD EPYC)"}]}, "notes_on_the_results": {"notes_on_several_methods": [{"methods": ["AM05", "PBE", "revPBE+D3", "HSE06", "PBE0"], "note": "The lowest frequency is too near zero to tell whether the crystal would distort, since for such a vibration a real one under 20 cm⁻¹ can't be told from an imaginary one."}]}}